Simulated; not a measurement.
{"formula": "ThSe3", "space_group": "P2_1/m", "property": "refractive index and optical absorption", "method": {"name": "r²SCAN+rVV10 by independent particles, moved to HSE06's gap, without excitons, local fields, phonons or spin–orbit coupling", "program": "dft", "known_error": "In our tests on 54 crystals with direct gaps over 1.2 eV, it missed the refractive index measured below the gap by 3% on average, while Abbe numbers were about a quarter too high, and absorption near the edge was often only half the measured."}, "notes": ["Local fields would lower the index and the absorption most for light polarised perpendicular to its layers. In our tests on four layered semiconductors, that index less the one within the layers was 0.2 to 0.6 too high, so a large birefringence may be half the real one, and a small one many times too small or of the wrong sign.", "The onsets share the error of HSE06's gap. In our tests on 150 semiconductors to which it gave 1 to 4 eV, HSE06 missed the measured gap by 0.3 eV on average, and was up to about 1 eV too narrow in ionic ones.", "Coordinates of k are in the reciprocal axes of the conventional cell.", "The remaining notes are on the crystal's structure and ground state.", "The gap in r²SCAN+rVV10 is typically 20 to 30% too narrow, by our tests."], "caution": "Some of these results are doubtful; see the notes after them.", "values": {"refractive_index_at_long_wavelengths": 2.6, "electronic_permittivity": 6.76, "refractive_index_at_589_nm": 2.79, "refractive_index_at_589_nm_by_polarisation": {"perpendicular to the ab plane": 2.58, "along b": 2.72, "along a": 3.06}, "birefringence_at_long_wavelengths": 0.376, "birefringence_at_589_nm": 0.481, "abbe_number": null, "onset_of_direct_absorption_at_1_per_μm_eV": 2.51, "onset_above_band_gap_eV": 0.4, "onset_of_direct_absorption_at_10_per_μm_eV": 3.58, "direct_absorption_at_589_nm_per_μm": 0, "efficiency_of_an_ideal_solar_cell_0.5_μm_thick_by_direct_absorption_percent": 10.8}, "structure": {"cell": {"a": 5.746, "b": 4.239, "c": 9.624, "beta": 97.33}, "sites": [["Th", "2e", 0.2161, 0.25, 0.3412], ["Se", "2e", 0.0355, 0.25, 0.8334], ["Se", "2e", 0.6255, 0.25, 0.8437], ["Se", "2e", 0.736, 0.25, 0.4388]], "relaxed_in": "r²SCAN+rVV10", "starting_structure": "a calculated one from the Materials Project"}, "ground_state": {"method": "r²SCAN+rVV10", "program": "dft", "energy_above_hull_meV_per_atom": 6, "magnetic_order": "none"}, "notes_on_the_results": {"notes": ["Every transition is moved up by 0.60 eV, which makes the least direct gap 2.11 eV, as in HSE06. That is also its band gap.", "The transition across r²SCAN+rVV10's least direct gap, at the zone-boundary point k = (0.5, 0, 0), is forbidden or nearly so: its Kane energy 2|p|²/m is under 0.01 eV. The first transition at that point whose mean Kane energy is 1 eV or more lies 2.13 eV higher.", "Direct absorption that is under 1 per μm, but can still matter in a thick piece, begins at the least direct gap of 2.11 eV.", "Some polarisation reaches 1 per μm at 2.47 eV, and at 3.05 eV all of them do, a spread of 0.58 eV. The first polarisation lies nearly perpendicular to the bc plane and the last along b, 90° apart.", "Up to 9 eV, the mean ε₂, smoothed, has peaks of 11 at 4.6 eV and 9.2 at 6.6 eV.", "The mean index rises by 0.1764 from 656 to 486 nm, for an Abbe number of 10.2, which doesn't count, since the crystal absorbs at or near those wavelengths.", "Sunlight (AM1.5G) offers 12.3 mA/cm² above the band gap of 2.11 eV, of which a film 500 nm thick on a mirror, with no reflection at its front, absorbs 6.6. With only the radiative loss of a perfect absorber with that gap, a film's efficiency would be 10.8%.", "Spin–orbit coupling, which is left out, narrows the least direct gap by 0.06 eV, and may move the onsets by as much. The absorption at 589 nm could then be much stronger."]}, "run_times": {"this_property": ["HSE06 single point with band energies (8 atoms, 72 k-points, bands at 6 k-points): 35 s on 16 vCPUs (AMD EPYC).", "r²SCAN+rVV10 single point with independent-particle optics, 2 runs (8 atoms, 80 k-points): 29 s (1 k-point for the optics, 40 empty bands) and 14 min (66 empty bands) on 4 vCPUs (AMD EPYC).", "Together these used 69 vCPU-minutes."]}}